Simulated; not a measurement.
{"formula": "SrY2Ag2Al7", "space_group": "R-3m", "property": "optical response and colour of a metal", "method": {"name": "r²SCAN", "program": "dft", "known_error": "In our tests on 21 metals, its reflectance near 633 nm missed the measured one by 4 percentage points in the median, but by 19 to 28 in copper, TiN and AuAl₂, and in an earlier test by 38 in VN."}, "notes": ["The spectrum is that of independent particles, without local fields or spin–orbit coupling. The free electrons' damping isn't calculated, but taken as 0.1 eV. The transitions between bands are smeared by 0.1 eV, and their lifetimes, which would smooth peaks and dips, are left out.", "A reflectance is a flat surface's at normal incidence, and the colour is that of its mirror reflection in daylight. They and ε are means over polarisations. The film is free-standing and has that mean ε, and the sunlight is AM1.5G. The sphere is far smaller than the wavelength, and a value for a range is a mean over photon energy.", "The lowest plasmon is taken as the first energy at which ε₁ rises through zero with an ε₂ under 2, or under 5 if that zero is sharp. The strongest peak of energy loss can lie far higher. Over 8 eV ε₁ often grazes zero, so the plasmon can be many eV wide, and another zero could have counted. Its energy hasn't been tested against measurement."], "structure": {"cell": {"a": 5.612, "c": 26.52}, "sites": [["Sr", "3a", 0, 0, 0], ["Y", "6c", 0, 0, 0.143], ["Ag", "6c", 0, 0, 0.3358], ["Al", "3b", 0, 0, 0.5], ["Al", "18h", 0.1626, 0.8374, 0.2491]], "relaxed_in": "r²SCAN", "starting_structure": "a calculated one from the Open Quantum Materials Database"}, "values": {"unscreened_plasma_energy_of_free_electrons_eV": 3.94, "least_unscreened_plasma_energy_over_polarisations_eV": 3.41, "polarisation_of_plasmon_and_onset": "across c", "lowest_plasmon_eV": 13.59, "interband_onset_eV": null, "reflectance_percent": {"450 nm": 57, "550 nm": 60, "633 nm": 58, "650 nm": 58}, "permittivity_at_633_nm": {"ε1": 0.18, "ε2": 27}, "interband_ε2": {"0.5 eV": 43, "0.75 eV": 34, "1 eV": 26, "1.25 eV": 27, "1.5 eV": 26, "2 eV": 26, "3 eV": 15, "5 eV": 5.6}, "colour_CIELAB": {"L*": 81, "a*": -2, "b*": 2, "C*": 3}, "sunlight_absorbed_by_an_opaque_piece_percent": 41, "daylight_through_a_10_nm_film_percent": 18, "width_of_hyperbolic_range_eV": 0.0, "absorption_of_a_small_sphere_in_water_um2_per_um3": {"400 to 700 nm": 13, "700 to 1350 nm": 4.6}, "mean_interband_ε2_from_800_to_2500_nm": 30}, "ground_state": {"method": "r²SCAN", "program": "dft", "energy_above_hull_meV_per_atom": 0, "magnetic_order": "none"}, "notes_on_the_results": {"notes": ["The free electrons' plasma energy is 3.94 eV (4.2 across c and 3.4 along c). The plasmon is given for light polarised across c, where the crystal conducts best. That polarisation's ε₁ first rises through zero at 0.92 eV, but with an ε₂ of 24 that is too damped to count as a plasmon. The lowest zero that is sharp, or has little loss, is the plasmon at 13.59 eV.", "For light polarised across c, the ε₂ of the transitions between bands is already over 1 at 0.3 eV, the lowest energy that is looked at, so no onset is given. A clear window, in which it stays under 1 just above the plasmon, is looked for only where the plasmon lies under 5 eV.", "At 633 nm, by axis, ε is 1.6 + 26i across c and −2.6 + 28i along c. Depending on the polarisation, it reflects 57% across c and 61% along c, a contrast of 4 points.", "The absorption of a small sphere of it in water has no strong, clear peak between 0.5 and 5 eV, but rises to 80 μm² per μm³ by 5 eV. The sphere's plasmon needs ε₁ near −3.5 and a small ε₂.", "From 1.76 eV to 2.11 eV, ε₁ is negative for one polarisation and positive for another, and that is the widest of several such stretches. But to count as hyperbolic it has to be larger in size than ε₂ in both, and no such range is 0.05 eV wide. Within that stretch it comes nearest at 1.92 eV, where ε is 1.6 + 26i across c and −2.6 + 29i along c."]}, "run_times": {"this_property": ["r²SCAN single point with independent-particle optics (12 atoms, 256 k-points, 132 bands, k·p interpolation between the k-points): 73 s on 4 vCPUs (AMD EPYC)."]}}